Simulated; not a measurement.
{"formula": "BeS", "space_group": "F-43m", "property": "relaxed structure and ground state", "method": {"name": "r²SCAN", "program": "dft", "in_general": "The crystal is relaxed with density functional theory in a plane-wave PAW code, using r²SCAN, a meta-GGA functional, with spin. DFT starts from a learned potential's guess (PET-MAD or PET-OMat) where that lies near the starting structure, and from the starting structure too where the guess goes far. A few collinear magnetic orders are tried wherever a moment survives, and the relaxation keeps the starting symmetry unless such an order lowers it. All this is at 0 K, for perfectly ordered crystals, without zero-point energy, spin–orbit coupling, a Hubbard U or long-range dispersion forces."}, "structure": {"cell": {"a": 4.869}, "sites": [["Be", "4a", 0, 0, 0], ["S", "4c", 0.25, 0.25, 0.25]], "relaxed_in": "r²SCAN", "starting_structure": "a measured one from the Crystallography Open Database", "before_relaxation": {"space_group": "F-43m", "cell": {"a": 4.85}, "sites": [["Be", "4a", 0, 0, 0], ["S", "4c", 0.25, 0.25, 0.25]]}}, "values": {"volume_Å3_per_atom": 14.43, "density_g_per_cm3": 2.36, "formation_energy_eV_per_atom": -1.222, "cohesive_energy_eV_per_atom": 4.6, "band_gap_eV": 3.59, "least_direct_gap_eV": 6.21, "magnetic_order": "none"}, "measured": ["Measured at an unlisted temperature: a = 4.850 Å (Wyckoff, Crystal Structures, volume 1, 1963; COD 9008836). That cell is probably in the old kX units, and so may be 0.2% too short. The relaxed volume is 1.2% larger."], "notes_on_the_results": {"notes": ["Relaxed BeS: space group F-43m, 2 atoms in the primitive cell, 14.43 Å³ per atom, 2.36 g/cm³", "Neighbours: Be has 4 S at 2.11 Å [BeS₄ tetrahedron]. S has 4 Be at 2.11 Å. The shortest Be–Be distance is 3.44 Å.", "Formation energy: −1.222 eV per atom, from hcp Be (space group P6_3/mmc) and orthorhombic S₈ (space group Fddd).", "Cohesive energy: 4.60 eV per atom, from free atoms. The elements' own are Be 3.80, S 2.95. The calculated values leave out spin–orbit coupling, which lowers the cohesive energy of this crystal by 0.01 eV per atom, to 4.59. That estimate has only the changes in the elements' own cohesive energies.", "Magnetism: no moments survive from a start with parallel spins.", "Band gap (r²SCAN): 3.59 eV, indirect, from Γ to X. The least direct gap is 6.21 eV, at a point near k = (0.09, 0.03, 0). Here k is in the reciprocal axes of the conventional cell."]}, "run_times": {"this_calculation": ["r²SCAN single point, 2 runs (2 atoms): 1 s (7×7×7 k-mesh, spin-polarised) and 2 s (11×11×11 k-mesh) on 4 vCPUs (Intel Xeon).", "r²SCAN relaxation (2 atoms, 7×7×7 k-mesh, 2 steps): 2 s on 4 vCPUs (AMD EPYC).", "r²SCAN single point with band energies, 5 runs (2 atoms, 7×7×7 k-mesh): from 1 s (bands at 73 k-points) to 3 s (bands at 14 k-points) on 4 vCPUs (Intel Xeon), summing to 11 s.", "Together these used 64 vCPU-seconds."]}}